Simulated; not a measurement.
{"formula": "Cs3TaSe4", "space_group": "Pnma", "property": "lattice thermal conductivity", "of": {"temperature_K": 300}, "method": {"name": "the phonons' Boltzmann equation with three-phonon, four-phonon and isotope scattering, and wave-like tunnelling between branches, on forces from r²SCAN+rVV10", "program": "The DFT code, phono3py 4.13 and FourPhonon 1.3, with our own scripts for the force constants", "known_error": "In our test of r²SCAN near 300 K on 7 crystals with such strongly damped phonons, it was typically a factor of 1.4 from the measured value, and mostly too low."}, "notes": ["The crystal is taken as perfectly ordered, and any mixing of its elements on one kind of site, as in a solid solution, would usually lower the conductivity, and greatly if their masses differ widely.", "The conductivity is a mean over directions, for the perfect lattice as it is at 0 K, whether or not that survives to this temperature.", "The force constants were fitted to the forces in 46 randomly displaced supercells, with Born charges found by perturbation theory with r²SCAN.", "The strongest bonds set the cubic forces' share, which says little of a loosely held atom.", "The carriers' medians are weighted by the heat that each mode carries, and that of the free path needn't be the product of the other two. These medians follow whichever modes still carry the heat, so more scattering can raise them.", "Branches are counted from the lowest at each wavevector.", "The phonons' mesh has 125 wavevectors, and a listed mode's share of the heat is that of all its equivalent wavevectors together. The modes nearest Γ also stand for the longer waves that the mesh misses, so their shares, and those of the lowest frequencies, depend on the mesh. The four-phonon rates are sampled at random, so the lifetime and share of a mode that is scattered mostly that way can be far off.", "Tunnelling between branches is in the conductivity, and is left out of the shares of the heat and of the medians.", "An element's sites are numbered in the order in which the structure lists them.", "Wavevectors q are in the reciprocal axes of the conventional cell.", "The values leave out spin–orbit coupling.", "The remaining notes are on the crystal's structure and ground state.", "The gap in r²SCAN+rVV10 is typically 20 to 30% too narrow, by our tests."], "caution": "Some of these results are doubtful; see the notes after them.", "values": {"conductivity_W_per_m_K": 0.23, "conductivity_by_axis_W_per_m_K": {"a": 0.23, "b": 0.24, "c": 0.21}, "isotopically_pure_conductivity_W_per_m_K": 0.23, "conductivity_in_100_nm_grains_W_per_m_K": 0.22, "conductivity_by_axis_within_one_100_nm_grain_W_per_m_K": {"a": 0.21, "b": 0.24, "c": 0.2}, "frequency_below_which_heat_is_carried_in_100_nm_grains_cm-1": {"50%": 22, "90%": 66}, "percent_of_heat_by_the_lowest_three_branches_in_100_nm_grains": 46, "lattice_thermal_diffusivity_mm2_per_s": 0.22, "isochoric_heat_capacity_MJ_per_m3_K": 1.03, "heat_carriers": {"median_free_path_nm": 2.7, "median_speed_km_per_s": 0.92, "median_lifetime_ps": 3.2, "percent_of_heat_capacity_that_carries_half_the_heat": 1.2}, "frequency_below_which_heat_is_carried_cm-1": {"50%": 20, "90%": 64}, "percent_of_heat_by_frequency_cm-1": {"0 to 10": 24, "10 to 20": 25, "20 to 30": 16, "30 to 40": 9, "40 to 50": 7, "50 to 60": 7, "60 to 70": 5, "70 to 80": 4, "over 80": 4}, "percent_of_heat_by_branch": {"1": 9, "2": 27, "3": 16, "4": 6, "5": 3, "6": 1, "7 to 96": 38}, "modes_that_carry_the_most_heat": [{"branch": 2, "at": "q = (1/5, 0, 0)", "equivalent_wavevectors": 2, "frequency_cm-1": 8, "speed_km_per_s": 1.2, "lifetime_ps": 49, "percent_of_heat": 7.2}, {"branch": 2, "at": "q = (0, 0, 1/5)", "equivalent_wavevectors": 2, "frequency_cm-1": 8, "speed_km_per_s": 1.1, "lifetime_ps": 49, "percent_of_heat": 6.9}, {"branch": 3, "at": "q = (1/5, 0, 0)", "equivalent_wavevectors": 2, "frequency_cm-1": 16, "speed_km_per_s": 2.2, "lifetime_ps": 8.1, "percent_of_heat": 4.1}, {"branch": 3, "at": "q = (0, 0, 1/5)", "equivalent_wavevectors": 2, "frequency_cm-1": 16, "speed_km_per_s": 2.2, "lifetime_ps": 7.6, "percent_of_heat": 4.1}, {"branch": 2, "at": "q = (1/5, 0, 1/5)", "equivalent_wavevectors": 4, "frequency_cm-1": 13, "speed_km_per_s": 1.3, "lifetime_ps": 9.0, "percent_of_heat": 2.7}, {"branch": 4, "at": "q = (1/5, 0, 1/5)", "equivalent_wavevectors": 4, "frequency_cm-1": 21, "speed_km_per_s": 1.9, "lifetime_ps": 3.4, "percent_of_heat": 2.2}, {"branch": 2, "at": "q = (1/5, 1/5, 0)", "equivalent_wavevectors": 4, "frequency_cm-1": 10, "speed_km_per_s": 1.1, "lifetime_ps": 9.5, "percent_of_heat": 2.0}, {"branch": 2, "at": "q = (0, 1/5, 0)", "equivalent_wavevectors": 2, "frequency_cm-1": 7, "speed_km_per_s": 1.2, "lifetime_ps": 15, "percent_of_heat": 1.9}], "heat_capacity_weighted_anharmonic_linewidth_percent_of_frequency": 6.6, "cubic_forces_at_classical_thermal_displacements_percent_of_harmonic": 22, "four_phonon_percent_of_heat_carrying_phonons_scattering": 25, "tunnelling_percent_of_conductivity": 57}, "structure": {"cell": {"a": 10.24, "b": 11.835, "c": 10.239}, "sites": [["Cs", "4c", 0.1452, 0.25, 0.093], ["Cs", "8d", 0.0461, 0.5397, 0.2931], ["Ta", "4c", 0.2203, 0.25, 0.5201], ["Se", "4c", 0.0033, 0.25, 0.4305], ["Se", "4c", 0.2059, 0.25, 0.7531], ["Se", "8d", 0.1675, 0.5825, 0.9527]], "relaxed_in": "r²SCAN+rVV10", "starting_structure": "a calculated one from the Open Quantum Materials Database"}, "ground_state": {"method": "r²SCAN+rVV10", "program": "dft", "energy_above_hull_meV_per_atom": 0, "magnetic_order": "none"}, "notes_on_the_results": {"notes": ["The conductivity would be 21% higher without four-phonon scattering, and unchanged in the relaxation-time approximation.", "Our own correction for the longest sound waves, which phono3py's mesh samples poorly, gives 7% of the conductivity.", "The grains' walls are taken to scatter every phonon. The conductivity in grains includes 0.13 W/(m K) of tunnelling, which was calculated again with the walls' scattering added to the modes' widths. The values by axis within one grain include tunnelling.", "Tunnelling isn't calculated again for the mean values without four-phonon scattering and with one isotope of each element, but is held at 0.13 W/(m K).", "By the fitted force constants, the lowest optical mode at Γ is 17 cm⁻¹, moving the atoms mostly along b, with 61% of its kinetic energy on Cs (47% on Cs1 and 14% on Cs2), 27% on Se (25% on Se3) and 12% on Ta; and the lowest mode of the waves that double the cell, at q = (1/2, 0, 1/2), is 13 cm⁻¹, moving the atoms mostly along b, with 53% of its kinetic energy on Cs (36% on Cs1 and 17% on Cs2), 33% on Se (28% on Se3) and 14% on Ta. Under 40 cm⁻¹ the fit can be off by tens of cm⁻¹, and can hide a weak instability. A mode can be low because its atoms are heavy, so these shares needn't show which atom is held most loosely.", "At 300 K its phonons are strongly damped. Heat then also shifts their frequencies, which is left out, and can change the value by a third or more.", "A separate calculation of its harmonic spectrum, by frozen waves, found no imaginary mode at its own wavevectors."]}, "run_times": {"this_property": ["Drawing of randomly displaced supercells: 2 s on 4 vCPUs (AMD EPYC).", "r²SCAN+rVV10 single point, 50 runs: from 23 s (96 atoms, 2 k-points) to 2.4 min (160 atoms, 4 k-points) on 16 vCPUs, summing to 45 min.", "r²SCAN DFPT permittivity and Born charges with their ground state (32 atoms, 3×3×3 k-mesh, further k-points of its own for the field's response): 72 s on 16 vCPUs (AMD EPYC).", "phono3py and FourPhonon, phonon Boltzmann transport with three-phonon scattering and randomly sampled four-phonon processes, after a fit of force constants to given forces (32 atoms, 125 three-phonon q-points): 4.5 min on 16 vCPUs (Intel Xeon).", "Together these used 13 vCPU-hours."]}}